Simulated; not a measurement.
{"formula": "Fe3Co", "space_group": "Cmmm", "property": "magnetic moments under pressure", "method": {"name": "r²SCAN, from cells of slightly less and more volume with the shape and atoms relaxed, at 0 K", "program": "dft", "known_error": "In our tests of r²SCAN on three strongly magnetic metals, the net moment's fall with pressure was within 12% of the measured one in two of them, but three times too small in YFe₂, and in 29 crystals whose d ln m/d ln V was 1 or more, another meta-GGA found no magnetic order in half, and typically differed by a factor of two in the rest."}, "notes": ["The remaining notes are on the crystal's structure and ground state.", "r²SCAN puts the magnetic metals Cr, Fe and Co too low in energy beside many of their compounds, so one that has been made can seem unstable, most of all where that element is among its competing phases.", "r²SCAN can give a metal moments that are too large, or that the real one lacks, and can choose the wrong order."], "caution": "The crystal's structure or ground state is in some doubt; see the notes after the results.", "values": {"log_moment_slope_with_log_volume": 0.54, "hydrostatic_bulk_modulus_GPa": 185}, "structure": {"cell": {"a": 2.847, "b": 4.025, "c": 8.027}, "sites": [["Fe", "2a", 0, 0, 0], ["Fe", "4l", 0, 0.5, 0.2531], ["Co", "2d", 0, 0, 0.5]], "relaxed_in": "r²SCAN", "starting_structure": "a calculated one from the Alexandria database"}, "ground_state": {"method": "r²SCAN", "program": "dft", "energy_above_hull_meV_per_atom": 51, "magnetic_order": "ferromagnetic"}, "notes_on_the_results": {"notes": ["With 2% less and more volume (steps of 0.02 in ln V), and the shape and atoms relaxed, in the same magnetic order, the pressure changes by +3.87 and −3.52 GPa, which is a bulk modulus of 185 GPa. Each 1% of volume changes a by 0.34%, b by 0.35% and c by 0.31%.", "The integral of the spin density's size, which is 2.77 μB per atom, changes by −1.09% when squeezed and by +1.08% when stretched, so d ln m/d ln V is 0.54. The net moment changes by −0.088 and +0.087 μB per formula unit.", "The remaining notes are on the crystal's structure and ground state.", "Another structure of this formula, one from the Materials Project in space group P4/mmm, lies 45 meV per atom below the crystal."]}, "run_times": {"this_property": ["r²SCAN relaxation in a fixed cell, 6 runs (4 atoms, 4,608 k-points, spin-polarised): from 20 s (1 step) to 38 s (3 steps) on 16 vCPUs (Intel Xeon), summing to 3.1 min."]}}